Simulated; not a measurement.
{"formula": "Ba2Ca(HPO4)2(H2PO4)2", "space_group": "P2_1/c", "property": "elastic stiffness", "method": {"name": "r²SCAN, from the stresses under strains of about 1% with the atoms relaxed, at 0 K", "program": "dft", "known_error": "In our tests of r²SCAN on semiconductors and insulators without moments, the bulk modulus was typically 6% from the measured one (167 crystals), and the shear modulus 4%, mostly too high (57)."}, "notes": ["The constants are the independent ones, in Voigt's notation, with x along a and y in the plane of a and b.", "The first three moduli are a polycrystal's, as Hill's means of Reuss's and Voigt's bounds, and they give the sound speeds and the Debye temperature. The hydrostatic bulk modulus is a single crystal's, in the limit of zero pressure. The minimum conductivity is Cahill's estimate of what vibrations alone would carry in the same solid fully disordered, at high temperature, and isn't the crystal's.", "An elastically stable crystal can still have unstable vibrations.", "The remaining notes are on the crystal's structure and ground state.", "The gap in r²SCAN is typically 20 to 30% too narrow, by our tests."], "values": {"bulk_modulus_GPa": 57.2, "shear_modulus_GPa": 26.1, "young_modulus_GPa": 68.0, "poisson_ratio": 0.3, "elastically_stable": true, "elastic_constants_GPa": {"C11": 96.8, "C12": 36.6, "C13": 54.6, "C22": 64.2, "C23": 44.9, "C33": 108, "C44": 29.4, "C55": 30.7, "C66": 30.5, "C15": -5.3, "C25": -3.7, "C35": 0.1, "C46": -4.2}, "density_g_per_cm3": 3.41, "hydrostatic_bulk_modulus_GPa": 54.2, "bulk_modulus_bounds_GPa": [54.2, 60.2], "shear_modulus_bounds_GPa": [25.3, 27.0], "universal_anisotropy_index": 0.45, "bulk_over_shear_modulus": 2.19, "young_moduli_along_x_y_z_GPa": [64.4, 42.5, 65.4], "linear_compressibilities_along_x_y_z_per_TPa": [5.02, 11.5, 1.94], "longitudinal_sound_speed_km_per_s": 5.19, "transverse_sound_speed_km_per_s": 2.77, "mean_sound_speed_km_per_s": 3.09, "debye_temperature_K": 405, "minimum_lattice_thermal_conductivity_W_per_m_K": 1.2}, "structure": {"cell": {"a": 5.496, "b": 10.204, "c": 12.369, "beta": 100.5}, "sites": [["Ba", "4e", 0.1383, 0.1552, 0.3227], ["Ca", "2a", 0, 0, 0], ["H", "4e", 0.2964, 0.5344, 0.0645], ["H", "4e", 0.3847, 0.6737, 0.757], ["H", "4e", 0.4367, 0.1844, 0.063], ["P", "4e", 0.2361, 0.6943, 0.9457], ["P", "4e", 0.414, 0.0071, 0.7984], ["O", "4e", 0.0749, 0.7278, 0.5087], ["O", "4e", 0.1613, 0.6941, 0.822], ["O", "4e", 0.1812, 0.0078, 0.8476], ["O", "4e", 0.2425, 0.5458, 0.9818], ["O", "4e", 0.3614, 0.0562, 0.1279], ["O", "4e", 0.374, 0.5604, 0.1861], ["O", "4e", 0.4732, 0.1578, 0.782], ["O", "4e", 0.4828, 0.2378, 0.5209]], "relaxed_in": "r²SCAN", "starting_structure": "a measured one from the Crystallography Open Database"}, "ground_state": {"method": "r²SCAN", "program": "dft", "energy_above_hull_meV_per_atom": 0, "magnetic_order": "none"}, "run_times": {"this_property": ["r²SCAN relaxation in a fixed cell for the elastic constants, 9 runs (58 atoms, 36 k-points): from 32 s to 2.7 min (both of those: 8 steps) on 16 vCPUs, summing to 13 min."]}}